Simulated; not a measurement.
{"formula": "Mg3CdTe4", "space_group": "P-43m", "property": "a dopant's or impurity's charge states, levels and formation energy", "of": {"defect": "Ni on Cd's site"}, "series": ["Guests on Cd's site in Mg3CdTe4 (P-43m)", "Ni on Cd's site in different crystals"], "results": {"r²SCAN+rVV10": {"method": {"name": "r²SCAN+rVV10 supercell at one k-point, searched from several starting structures in PBEsol, corrected for its size, and set against HSE06's band edges, with the energies of the states that are stable or nearly so from a larger supercell of 96 atoms", "program": "VASP 6.6.1 for the supercells and the alignment of the band edges, and our DFT code for the host's permittivities, gap in HSE06 and competing phases, with our own scripts for the search, the relaxations and the size correction", "known_error": "As it's run here, against 45 measured levels of 3d metals on a site (19 in Si or Ge), this method was 0.21 eV off on average, or 17% of the gap (101% at worst), and mostly too high, where guessing mid-gap is 24% off. Any that it didn't find in the gap (8) count as at its edge. That missed our pass mark, since it often mistook the change from one guest to another. As it's run here, 30 levels of 3d metals were 0.19 eV from measured ones on average, or 22% of their mean depth, and mostly too high. Any that it didn't find in the gap (1) count as at its edge. The tests of the method as it's run here weren't blind: the calculation, and our rules for which values count, were refined after results on those cases had been seen, though nothing was fitted to them. With earlier builds and no larger supercell, a blind test passed our mark on 28 levels of Ti to Cu, nearly all in tetrahedral semiconductors, whose depths were 0.18 eV from measured ones on average (21% of the mean depth), though both in gaps of over 3.5 eV were 0.8 eV too high. Formation energies were checked only for 8 interstitial 3d metals in Si, and were 0.43 eV (16%) from measured ones on average, and mostly too low.", "formation_energies": "They are VASP's, all lowered by 0.02 eV, which is our DFT code's difference from it on single points at a charge of 0, each with its own elements. That is because VASP's PAW files here are lighter."}, "values": {"host_band_gap_in_HSE06_eV": 2.75, "stable_charges": [1, 0, -1], "transition_levels": [{"charges": "+1/0", "above_valence_band_eV": 0.32, "below_conduction_band_eV": 2.43}, {"charges": "0/-1", "above_valence_band_eV": 1.83, "below_conduction_band_eV": 0.92}], "formation_energy_with_fermi_level_at_valence_band_top_eV": {"+1": 0.67, "0": 0.99, "-1": 2.83, "-2": 6.11}, "formation_energy_with_fermi_level_in_mid_gap_eV": 0.99, "growth_for_these_energies": {"favours_the_defect": "most", "chemical_potentials_from_elements_at_0_K_eV": {"Ni": -0.01, "Cd": -0.63}, "in_equilibrium_with": ["solid NiTe (structure by analogy)", "solid CdTe from the Materials Project"]}, "unpaired_electrons": {"+1": 3, "0": 2, "-1": 1}, "capture_of_a_carrier": {"charge_before": -1, "captures": "hole", "zero_phonon_line_eV": 1.83, "relaxation_energy_eV": 0.19, "mean_phonon_energy_meV": 29, "huang_rhys_factor": 6.7, "classical_barrier_to_nonradiative_capture_eV": 3.53, "emission_peak_if_radiative_eV": 1.64, "emission_width_at_300_K_eV": 0.25}}, "bader_charges": {"method": "Bader's partition of r²SCAN+rVV10's density in our DFT code, on VASP's structures and spins, in units of e. They are usually much smaller than formal charges.", "by_the_cell's_charge": {"+1": {"guest": 0.45, "atom_that_it_replaces": 0.62, "nearest_neighbours": [{"element": "Te", "count": 4, "mean_charge": -1.16, "in_the_perfect_crystal": -1.36}]}, "0": {"guest": 0.52, "atom_that_it_replaces": 0.62, "nearest_neighbours": [{"element": "Te", "count": 4, "mean_charge": -1.33, "in_the_perfect_crystal": -1.36}]}, "−1": {"guest": 0.28, "atom_that_it_replaces": 0.62, "nearest_neighbours": [{"element": "Te", "count": 4, "mean_charge": -1.43, "in_the_perfect_crystal": -1.36}]}}}, "second_code": {"method": "Our DFT code repeated the stable states in r²SCAN+rVV10 as single points on VASP's structures and spins, with its own PAW files and its own energies of the elements. It then searched each for a lower electronic state, with the spin free and the atoms held. The structures, the band edges, any change in a larger supercell and any hydrogen-like estimate are taken from the first calculation, so those aren't checked.", "levels_above_valence_band": {"(+1/0)": {"VASP_eV": 0.32, "dft_eV": 0.3, "difference_as_percent_of_the_gap": -0.7}, "(0/−1)": {"VASP_eV": 1.83, "dft_eV": 1.85, "difference_as_percent_of_the_gap": 0.8}}, "formation_energy_from_the_elements_in_mid_gap": {"VASP_eV": 1.63, "dft_eV": 1.61, "difference_as_percent": -1.2}, "search_by_charge": {"+1": "It found no state more than 0.05 eV lower.", "0": "It found no state more than 0.05 eV lower.", "−1": "It found no state more than 0.05 eV lower."}}}, "HSE06": {"method": {"name": "HSE06 supercell at one k-point, with the atoms relaxed from where r²SCAN+rVV10 left them after a search in PBEsol, and corrected for its size, with r²SCAN+rVV10's changes of energy in a larger supercell of 96 atoms", "program": "Our DFT code, after the semilocal runs in VASP 6.6.1, with our own scripts for the search, the relaxations and the size correction", "known_error": "As it's run here, against 45 measured levels of 3d metals on a site (19 in Si or Ge), this method was 0.18 eV off on average, or 16% of the gap (101% at worst), where guessing mid-gap is 24% off. Any that it didn't find in the gap (7) count as at its edge. That missed our pass mark, since it often mistook the change from one guest to another. As it's run here, 30 levels of 3d metals were 0.18 eV from measured ones on average, or 21% of their mean depth. Any that it didn't find in the gap (5) count as at its edge. The tests of the method as it's run here weren't blind: the calculation, and our rules for which values count, were refined after results on those cases had been seen, though nothing was fitted to them."}, "values": {"host_band_gap_eV": 2.75, "stable_charges": [0, -1], "transition_levels": [{"charges": "0/-1", "above_valence_band_eV": 1.66, "below_conduction_band_eV": 1.1}]}}, "DD-RSH-CAM": {"method": {"name": "DD-RSH-CAM supercell at one k-point, with the atoms relaxed from where r²SCAN+rVV10 left them after a search in PBEsol, and also from where the other hybrid did, and corrected for its size, with r²SCAN+rVV10's changes of energy in a larger supercell of 96 atoms", "program": "Our DFT code, after the semilocal runs in VASP 6.6.1, with our own scripts for the search, the relaxations and the size correction", "known_error": "As it's run here, against 42 measured levels of 3d metals on a site (19 in Si or Ge), this method was 0.23 eV off on average, or 19% of the gap (89% at worst), where guessing mid-gap is 24% off. Any that it didn't find in the gap (7) count as at its edge. That missed our pass mark, since it often mistook the change from one guest to another. It gave no value for 3 more. As it's run here, 27 levels of 3d metals were 0.44 eV from measured ones on average, or 51% of their mean depth. We count that as a miss. Any that it didn't find in the gap (7) count as at its edge. It gave no value for 3 more, which may be the harder ones. The tests of the method as it's run here weren't blind: the calculation, and our rules for which values count, were refined after results on those cases had been seen, though nothing was fitted to them."}, "values": {"host_band_gap_eV": 3.35, "stable_charges": [0, -1], "transition_levels": [{"charges": "0/-1", "above_valence_band_eV": 3.18, "below_conduction_band_eV": 0.18}], "capture_of_a_carrier": {"charge_before": -1, "captures": "hole", "zero_phonon_line_eV": 3.18, "relaxation_energy_eV": 0.2, "mean_phonon_energy_meV": 31, "huang_rhys_factor": 6.4, "classical_barrier_to_nonradiative_capture_eV": 11.15, "emission_peak_if_radiative_eV": 2.98, "emission_width_at_300_K_eV": 0.25}}}}, "formation_energy_from_the_elements_in_mid_gap": {"about": "The guest comes from its element at 0 K, and any atom that it replaces returns to its own, so no compound limits their chemical potentials. The Fermi level is in the middle of HSE06's gap, and each method has its own lowest charge there. The elements have r²SCAN's structures and magnetic orders in each method, but for weak moments and moves worth under 0.05 eV, and any change that r²SCAN found in a larger supercell is added in each. Unless it's noted otherwise, the r²SCAN and rev-vdW-DF2 values are VASP's, shifted by our DFT code's difference from it on single points in r²SCAN. The HSE06 value comes from the same code and supercells as its levels, with no dispersion forces. The rev-vdW-DF2 value comes from single points in VASP on r²SCAN's structures and spins, at each charge within 0.5 eV of the lowest in r²SCAN. HSE06's and rev-vdW-DF2's formation energies haven't been checked against measurements. HSE06's value rests on elemental Ni, and a hybrid is poorly suited to a magnetic metal.", "r²SCAN+rVV10": {"program": "VASP, shifted towards our DFT code", "charge": 0, "energy_eV": 1.61}, "HSE06": {"program": "our DFT code", "charge": 0, "energy_eV": 0.86, "by_charge_with_fermi_level_at_valence_band_top_eV": {"0": 0.86, "−1": 2.52}}, "rev-vdW-DF2": {"program": "VASP, shifted towards our DFT code", "charge": 0, "energy_eV": 1.79}, "agreement": {"on_the_sign": "they agree", "spread_eV": 0.93, "spread_as_percent_of_the_mean_size": 65}}, "explaining_quantities": {"about": "These are for the first supercell, and the charges that came out stable, except those whose energy is only an estimate. Each functional relaxes from the last one's structure, and stops once it's predicted to gain under 8 meV more (16 in r²SCAN, after its first step), so distances may be a few hundredths of an Å off its own minimum, or still the last one's. One k-point can split bonds that should be equal, by as much as 6% for a soft centre in a narrow gap, and so a splitting of that size doesn't show a real distortion. A guest's move off its site may be false too. Orbitals are Kohn–Sham ones at the supercell's one k-point, which misses the band edges, and count from that functional's own valence-band top with no correction for the cell's charge, so they aren't transition levels. The nearest atoms needn't all be bonded.", "host_band_edges_on_r²SCAN+rVV10's_structure_with_the_mean_potentials_aligned": {"r²SCAN+rVV10": {"valence_band_top_eV": 0.0, "conduction_band_bottom_eV": 2.4}, "HSE06": {"valence_band_top_eV": -0.29, "conduction_band_bottom_eV": 2.46}}, "host_static_permittivity_in_r²SCAN_principal_values": [7.9, 7.9, 7.9], "r²SCAN+rVV10": {"moments_and_shares": "within VASP's atomic spheres", "nearest_atoms_of_the_replaced_atom_Å": {"Te": [2.83, 2.83, 2.83, 2.83]}, "by_charge": {"+1": {"no_atom_moved_in_this_functional": true, "nearest_atoms_Å": {"Te": [2.54, 2.54, 2.55, 2.55]}, "guest_off_its_site_Å": 0.01, "largest_move_of_a_host_atom_Å": 0.29, "the_cell's_moment_μB": 3, "moment_on_the_guest_μB": 1.39, "highest_filled_orbital": {"eV": -0.29, "percent_on_the_guest": 1}, "lowest_empty_orbital": {"eV": 0.32, "percent_on_the_guest": 64}}, "0": {"nearest_atoms_Å": {"Te": [2.6, 2.6, 2.63, 2.63]}, "guest_off_its_site_Å": 0.13, "largest_move_of_a_host_atom_Å": 0.29, "the_cell's_moment_μB": 2, "moment_on_the_guest_μB": 1.4, "highest_filled_orbital": {"eV": 0.02, "percent_on_the_guest": 46}, "lowest_empty_orbital": {"eV": 1.11, "percent_on_the_guest": 82}}, "-1": {"nearest_atoms_Å": {"Te": [2.59, 2.6, 2.61, 2.62]}, "guest_off_its_site_Å": 0.05, "largest_move_of_a_host_atom_Å": 0.25, "the_cell's_moment_μB": 1, "moment_on_the_guest_μB": 0.9, "highest_filled_orbital": {"eV": 1.71, "percent_on_the_guest": 89}, "lowest_empty_orbital": {"eV": 2.49, "percent_on_the_guest": 92}}}}, "HSE06": {"moments_and_shares": "Hirshfeld's and Voronoi's, in our DFT code", "nearest_atoms_of_the_replaced_atom_Å": {"Te": [2.83, 2.83, 2.83, 2.83]}, "by_charge": {"0": {"nearest_atoms_Å": {"Te": [2.64, 2.64, 2.66, 2.66]}, "guest_off_its_site_Å": 0.13, "largest_move_of_a_host_atom_Å": 0.25, "the_cell's_moment_μB": 2, "moment_on_the_guest_μB": 1.62, "highest_filled_orbital": {"eV": -0.26, "percent_on_the_guest": 2}, "lowest_empty_orbital": {"eV": 2.05, "percent_on_the_guest": 74}}, "-1": {"nearest_atoms_Å": {"Te": [2.63, 2.64, 2.65, 2.65]}, "guest_off_its_site_Å": 0.04, "largest_move_of_a_host_atom_Å": 0.21, "the_cell's_moment_μB": 1, "moment_on_the_guest_μB": 0.96, "highest_filled_orbital": {"eV": 1.01, "percent_on_the_guest": 64}, "lowest_empty_orbital": {"eV": 3.66, "percent_on_the_guest": 2}}}}, "DD-RSH-CAM": {"moments_and_shares": "Hirshfeld's and Voronoi's, in our DFT code", "nearest_atoms_of_the_replaced_atom_Å": {"Te": [2.84, 2.84, 2.84, 2.84]}, "by_charge": {"0": {"nearest_atoms_Å": {"Te": [2.71, 2.71, 2.72, 2.73]}, "guest_off_its_site_Å": 0.09, "largest_move_of_a_host_atom_Å": 0.17, "the_cell's_moment_μB": 2, "moment_on_the_guest_μB": 1.92, "highest_filled_orbital": {"eV": -0.28, "percent_on_the_guest": 1}, "lowest_empty_orbital": {"eV": 4.23, "percent_on_the_guest": 4}}, "-1": {"nearest_atoms_Å": {"Te": [2.66, 2.69, 2.69, 2.69]}, "guest_off_its_site_Å": 0.03, "largest_move_of_a_host_atom_Å": 0.17, "the_cell's_moment_μB": 1, "moment_on_the_guest_μB": 1.0, "highest_filled_orbital": {"eV": 0.5, "percent_on_the_guest": 41}, "lowest_empty_orbital": {"eV": 4.32, "percent_on_the_guest": 1}}}}}, "structure": {"host": {"relaxed_in": "r²SCAN+rVV10", "relaxed_by": "our DFT code", "cell": {"a": 6.458}, "sites": [["Mg", "3c", 0, 0.5, 0.5], ["Cd", "1a", 0, 0, 0], ["Te", "4e", 0.2529, 0.2529, 0.2529]], "starting_structure": "an ordered model of a disordered alloy, made by putting other elements into a structure from the Materials Project or the Crystallography Open Database and relaxing it with the learned potential PET-OMat"}, "defect_in_r²SCAN+rVV10": {"supercell_vectors_Å": [[6.458, -6.458, 6.458], [6.458, -6.458, -6.458], [6.458, 12.917, 0.0]], "the_16_nearest_atoms_from_the_guest_by_charge_Å": {"+1": [["Te", 1.48, 1.47, 1.46], ["Te", -1.47, -1.47, 1.46], ["Te", 1.48, -1.47, -1.46], ["Te", -1.48, 1.47, -1.47], ["Mg", -0.03, 3.2, 3.17], ["Mg", 0.03, 3.19, -3.18], ["Mg", -0.03, -3.19, -3.18], ["Mg", 0.03, -3.2, 3.17], ["Mg", -3.2, 0.03, 3.18], ["Mg", -3.2, -0.03, -3.19], ["Mg", 3.2, 0.02, -3.18], ["Mg", 3.21, -0.04, 3.18], ["Mg", 3.21, 3.19, -0.04], ["Mg", -3.21, -3.2, -0.03], ["Mg", -3.2, 3.22, 0.02], ["Mg", 3.21, -3.22, 0.02]], "0": [["Te", 1.58, -1.56, -1.35], ["Te", -1.59, 1.58, -1.32], ["Te", 1.45, 1.49, 1.6], ["Te", -1.5, -1.44, 1.61], ["Mg", -0.01, -3.17, -3.03], ["Mg", -0.02, 3.2, -3.02], ["Mg", 3.19, 0.01, -3.03], ["Mg", -3.21, 0.03, -3.02], ["Mg", -3.19, -3.15, 0.14], ["Mg", 3.16, 3.19, 0.14], ["Mg", -0.01, -3.15, 3.28], ["Mg", 3.16, 0.01, 3.29], ["Mg", 3.23, -3.24, 0.16], ["Mg", -0.02, 3.2, 3.29], ["Mg", -3.2, 0.03, 3.3], ["Mg", -3.26, 3.27, 0.16]], "-1": [["Te", 1.51, -1.52, -1.45], ["Te", -1.55, 1.54, -1.42], ["Te", -1.54, -1.48, 1.51], ["Te", 1.48, 1.54, 1.51], ["Mg", 3.15, -0.02, -3.11], ["Mg", 0.01, -3.16, -3.11], ["Mg", -0.06, 3.18, -3.1], ["Mg", -3.19, 0.06, -3.1], ["Mg", -0.05, -3.13, 3.18], ["Mg", 3.13, 0.05, 3.18], ["Mg", 3.15, 3.19, 0.08], ["Mg", -3.2, -3.16, 0.08], ["Mg", -3.17, 0.0, 3.19], ["Mg", 3.18, -3.18, 0.01], ["Mg", 0.01, 3.18, 3.19], ["Mg", -3.22, 3.22, 0.02]]}}}, "notes": {"on all the methods": ["Charges from +2 to −2 were calculated, in a supercell of 48 atoms whose images lie 11.2 Å apart. There, at one mean-value k-point, away from Γ, VASP relaxed 34 defect structures with PBEsol, and then, with r²SCAN+rVV10, the best at each charge that the defect held. A relaxation stops, often at its first step in the second functional, once it is predicted to gain under 4 meV more in the first or 8 meV in the second (16 after its first step), and that gain is counted. One that runs out of steps may have up to 50 meV left. The size correction (after Kumagai and Oba) uses a static permittivity of 7.9. Of the structures in PBEsol, 12 began from random distortions, at charges of +1, 0 and −1. Where PBEsol left other forms near the best there, the lowest few were relaxed in r²SCAN+rVV10 too. That stage found no clearly lower state that is counted.", "An electron that might trap itself beside it wasn't sought.", "Only the nearest neighbours are listed, so longer bonds may be left out.", "Every value leaves out spin–orbit coupling, which in r²SCAN+rVV10 narrows the host's gap by 0.26 eV (11%).", "The host was relaxed with its symmetry kept. On a coarser k-mesh that both codes took, VASP's gap with the supercell's PAW files differs from our DFT code's in HSE06 by −0.081 eV (−3.0%), and in DD-RSH-CAM by −0.085 eV (−2.5%). The conduction-band bottom is set by our DFT code's gap, so depths below it from VASP's cells would change by as much against VASP's own.", "DD-RSH-CAM's share of exact exchange comes from the electronic permittivity in r²SCAN, and wasn't made self-consistent. Fitted to the screening in the random-phase approximation on r²SCAN's bands, its inverse range is 1.11 Å⁻¹.", "The search can still miss a lower structure. In 91 settled defects of a random sample, twelve further random starting structures at each charge that they held lowered the least energy at some Fermi level by over 0.1 eV in 11, in r²SCAN's first supercell. The median of those falls was 0.4 eV (17% of the gap), and the largest 1.9 eV. Counting unstable charges too, 27 of 424 states fell by over 0.1 eV. This record's values include no such further random structures.", "To scale any error here, 0.1 eV is 3.6% of this crystal's gap in HSE06. The tests and other runs of ours that the methods' notes cite mostly used earlier builds of the programs."], "on r²SCAN+rVV10": ["Aligned by the mean electrostatic potential, HSE06's valence-band top lies 0.29 eV below r²SCAN+rVV10's, and its conduction-band bottom 0.06 eV above r²SCAN+rVV10's, whose gap is 2.40 eV with the supercell's settings. Unless it is said below, a deep level stays put while those edges move, so its depth changes by that edge's shift.", "With r²SCAN+rVV10, VASP also relaxed the states that are stable or nearly so in a larger supercell, of 96 atoms whose images lie 15.8 Å apart, and corrected them likewise. That changed their energies by −0.07 eV at +1, −0.01 eV at 0 and −0.04 eV at −1. The results include those changes, while the structures and the relaxation that follows a capture are the first cell's. Any other charge takes the change of the nearest one that was repeated. Counting from the valence-band top, the first cell alone gave (+1/0) at 0.26 eV; (0/−1) at 1.86 eV.", "At a charge of 0, with two unpaired electrons and 83% of the atoms' spin on one Ni, it has 4 Te at 2.60 to 2.63 Å, where Cd had 4 Te at 2.83 Å. At a charge of −1, with one unpaired electron and 95% of the atoms' spin on one Ni, it has 4 Te at 2.61 Å, where Cd had 4 Te at 2.83 Å. At a charge of +1, with three unpaired electrons and 63% of the atoms' spin on one Ni, it has 4 Te at 2.55 Å, where Cd had 4 Te at 2.83 Å.", "These energies put the crystal 1 meV per atom above its competing phases of other formulas, which is within the functional's error, so it is taken as level with them, which narrows the chemical potentials' range or fixes them.", "At a charge of −1 the defect can capture a hole from the valence-band top, which frees 1.83 eV. The atoms then move, by 2.2 amu^½ Å in mass-weighted distance, and give 0.19 eV to phonons, so the emission peaks at 1.64 eV. Of that relaxation, 0.09 eV is the correction for the cell's size, mostly for the ions' polarisation beyond it. The motion and its forces are only those within the cell. By the forces that set off that motion, the phonons' mean energy is 29 meV, and so the Huang–Rhys factor is 6.7. That makes the band 0.17 eV wide at half its height in the cold, and 0.25 eV at 300 K. The two states' parabolas cross 3.5 eV up, which is the classical barrier to capture without light. Any error in HSE06's gap passes into these energies. Stiff modes rule the phonons' mean energy, so the Huang–Rhys factor is a lower bound. This isn't the light of a transition within Ni's own d or f shells, which wasn't calculated. In our tests of an earlier version of this method in GaN, emission peaks were 0.15 to 0.9 eV too low, or 4 to 26% of its gap.", "Where Ni has a partly filled d or f shell, its levels are less sure, since r²SCAN misplaces such a shell.", "HSE06 often makes so wide a gap too narrow, by a few tenths of an eV or, in the widest, by over 2 eV, so levels may lie further from one edge or both than is given, and one just inside the true gap may be missed. The edges' error also passes into the formation energies of charged states, and of those with a shallow or localised carrier.", "The chemical potentials rest on energies at 0 K in r²SCAN+rVV10, by our DFT code, of the elements, the host and any competing phases, each relaxed within its symmetry and searched for lower magnetic states in small cells. Those phases were picked from lists of known and predicted crystals by earlier calculations and learned potentials' estimates, so one may have been missed. Unmeasured cells that seem to be only the host with a little of the guest weren't counted.", "The formation energy depends only on the difference between the two chemical potentials, and other pairs may give the same."], "on HSE06": ["Our DFT code then relaxed the perfect cell and four of the defect's structures in HSE06, on the same lattice but without dispersion forces. The perfect cell's atoms hardly moved. The valence-band top and the gap of 2.75 eV are HSE06's by our DFT code for the crystal's own cell, whose atoms were relaxed likewise, but on a k-mesh and with its symmetry kept. That hardly changed the gap.", "At each structure's end our DFT code searched for a lower electronic state, with the net spin free. The atoms were held in that search, so it can miss a state that is lower only once they have moved. For the states that count it found none more than 0.03 eV lower.", "With r²SCAN+rVV10, VASP also relaxed the states that are stable or nearly so in a larger supercell, of 96 atoms whose images lie 15.8 Å apart, and corrected them likewise. That changed their energies by −0.07 eV at +1, −0.01 eV at 0 and −0.04 eV at −1. HSE06 wasn't run in that cell, and its energies at those charges are given the same changes. Any other charge takes the change of the nearest one that was repeated.", "No positive state was found to be stable in the gap (though the crossing (+1/0) lies only 0.22 eV inside the valence band).", "Counting from the valence-band top, the study from r²SCAN+rVV10's energies, in the same gap, has (+1/0) at 0.32 eV; (0/−1) at 1.83 eV.", "At a charge of 0, with two unpaired electrons and 81% of the atoms' spin on one Ni, it has 4 Te at 2.65 Å, where Cd had 4 Te at 2.83 Å. At a charge of −1, with one unpaired electron and 95% of the atoms' spin on one Ni, it has 4 Te at 2.64 Å, where Cd had 4 Te at 2.83 Å.", "The defect's own relaxation in HSE06 gained 0.02 eV at +1, 0.02 eV at 0, 0.03 eV at −1 and 0.01 eV at −2.", "Of that relaxation, 0.10 eV is the correction for the cell's size, mostly for the ions' polarisation beyond it. The motion and its forces are only those within the cell. By the forces that set off that motion, the phonons' mean energy is 30 meV, and so the Huang–Rhys factor is 6.5. That makes the band 0.18 eV wide at half its height in the cold, and 0.25 eV at 300 K. The two states' parabolas cross 2.7 eV up, which is the classical barrier to capture without light. Any error in HSE06's gap passes into these energies. Stiff modes rule the phonons' mean energy, so the Huang–Rhys factor is a lower bound. This isn't the light of a transition within Ni's own d or f shells, which wasn't calculated. This hybrid's light, as it's calculated here, wasn't checked against measurement.", "Where Ni has a partly filled d or f shell, its levels are less sure, since its starting structures and spins come from semilocal functionals, and a hybrid too can misplace such a shell.", "HSE06 often makes so wide a gap too narrow, by a few tenths of an eV or, in the widest, by over 2 eV, so levels may lie further from one edge or both than is given, and one just inside the true gap may be missed."], "on DD-RSH-CAM": ["Our DFT code then relaxed the perfect cell and five of the defect's structures in DD-RSH-CAM, on the same lattice but without dispersion forces. The perfect cell's atoms moved by up to 0.01 Å, which gained 0.00 eV, and the defect's structures were given the same moves beforehand. The valence-band top and the gap of 3.36 eV are DD-RSH-CAM's by our DFT code for the crystal's own cell, whose atoms were relaxed likewise, but on a k-mesh and with its symmetry kept. That narrowed the gap by 0.01 eV. DD-RSH-CAM's share of exact exchange falls from 100% at short range to 18% at long range, which is the inverse of the crystal's electronic permittivity, and is half way between at 0.4 Å.", "At each structure's end our DFT code searched for a lower electronic state, with the net spin free. The atoms were held in that search, so it can miss a state that is lower only once they have moved. At a charge of −2 that search didn't finish.", "At a charge of +1 the defect was also relaxed from the structure and spin that it has in HSE06, which gave no clearly lower state that it holds tightly.", "With r²SCAN+rVV10, VASP also relaxed the states that are stable or nearly so in a larger supercell, of 96 atoms whose images lie 15.8 Å apart, and corrected them likewise. That changed their energies by −0.07 eV at +1, −0.01 eV at 0 and −0.04 eV at −1. DD-RSH-CAM wasn't run in that cell, and its energies at those charges are given the same changes. Any other charge takes the change of the nearest one that was repeated.", "As the Fermi level rises through the gap, the defect's charge goes from 0 to −1. (0/−1) lies 3.18 eV above the valence-band top and 0.18 eV below the conduction-band bottom. No positive state was found to be stable in the gap.", "Counting from the valence-band top, the study from r²SCAN+rVV10's energies, in HSE06's gap of 2.8 eV, has (+1/0) at 0.32 eV; (0/−1) at 1.83 eV. That puts (+1/0) 2.43 eV and (0/−1) 0.92 eV below HSE06's conduction-band bottom.", "At a charge of −1, with one unpaired electron and 99% of the atoms' spin on one Ni, it has 4 Te at 2.66 to 2.69 Å, where Cd had 4 Te at 2.84 Å.", "In DD-RSH-CAM some of the charge is in a band at a charge of +1, so that state is left out.", "The defect's own relaxation in DD-RSH-CAM gained 0.12 eV at 0, 0.08 eV at −1 and 0.01 eV at −2.", "At a charge of −1 the defect can capture a hole from the valence-band top, which frees 3.18 eV. The atoms then move, by 2.1 amu^½ Å in mass-weighted distance, and give 0.20 eV to phonons, so the emission peaks at 2.98 eV. Of that relaxation, 0.10 eV is the correction for the cell's size, mostly for the ions' polarisation beyond it. The motion and its forces are only those within the cell. By the forces that set off that motion, the phonons' mean energy is 31 meV, and so the Huang–Rhys factor is 6.4. That makes the band 0.19 eV wide at half its height in the cold, and 0.25 eV at 300 K. The two states' parabolas cross 11.1 eV up, which is the classical barrier to capture without light. Any error in DD-RSH-CAM's gap passes into these energies. Stiff modes rule the phonons' mean energy, so the Huang–Rhys factor is a lower bound. This isn't the light of a transition within Ni's own d or f shells, which wasn't calculated. This hybrid's light, as it's calculated here, wasn't checked against measurement.", "Where Ni has a partly filled d or f shell, its levels are less sure, since its starting structures and spins come from semilocal functionals, and a hybrid too can misplace such a shell."]}, "run_times": ["HSE06 single point, with a search for lower states, in our DFT code (48 atoms): 19 s on one H200.", "HSE06 relaxation, with a search for lower states, in our DFT code (48 atoms): 11 s on one H200.", "HSE06 band edges of the host in our DFT code, 2 runs (8 atoms): 7 to 15 s each on 16 vCPUs (AMD EPYC).", "HSE06 relaxation of the host's own cell in our DFT code (8 atoms): 12 s on 8 vCPUs (Intel Xeon).", "HSE06 relaxation, with a search for lower states, in our DFT code, 4 runs (48 atoms): 1,248 to 2,623 s each on 8 vCPUs (Intel Xeon).", "DD-RSH-CAM single point, with a search for lower states, in our DFT code (48 atoms): 22 s on one H200.", "DD-RSH-CAM relaxation, with a search for lower states, in our DFT code (48 atoms): 21 s on one H200.", "DD-RSH-CAM band edges of the host in our DFT code, 2 runs (8 atoms): 10 to 39 s each on 16 vCPUs (AMD EPYC, Intel Xeon).", "DD-RSH-CAM relaxation of the host's own cell in our DFT code (8 atoms): 51 s on 8 vCPUs (Intel Xeon).", "DD-RSH-CAM relaxation, with a search for lower states, in our DFT code, 5 runs (48 atoms): 5,225 to 23,060 s each on 8 vCPUs (AMD EPYC, Intel Xeon).", "HSE06 single point, with a search for lower states, in our DFT code (48 atoms): 2,140 s on 8 vCPUs (Intel Xeon).", "DD-RSH-CAM single point, with a search for lower states, in our DFT code (48 atoms): 5,277 s on 8 vCPUs (Intel Xeon).", "HSE06 single point of a reference in our DFT code, 2 runs (1 to 2 atoms): 22 to 94 s each on 8 vCPUs (AMD EPYC).", "r²SCAN+rVV10 single point, with a search for lower states, in our DFT code, 4 runs (48 atoms): 52 to 594 s each on 8 vCPUs (AMD EPYC, Intel Xeon).", "r²SCAN+rVV10 single point of a reference in our DFT code, 2 runs (1 to 2 atoms): 5 s each on 8 vCPUs (AMD EPYC)."]}